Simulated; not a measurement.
{"formula": "K3LaSi2O7", "space_group": "P6_3/mmc", "property": "spin–orbit splittings at the band edges", "method": {"name": "r²SCAN with spin–orbit coupling", "program": "dft", "known_error": "In our tests on 11 semiconductors with no atom heavier than tellurium, r²SCAN's split-off energies were typically 5% under the measured ones (in Carrier and Wei, arXiv:cond-mat/0403409), while its gaps are usually too narrow, and its spin splittings have had only one test against measurement (Sakano et al., arXiv:1205.3005)."}, "notes": ["The bands, and so the gap, were made self-consistent with spin–orbit coupling, with no atom moved.", "The crystal has an inversion, which with time reversal keeps every level twofold, so no band's spins are split.", "The remaining notes are on the crystal's structure and ground state.", "The gap in r²SCAN is typically 20 to 30% too narrow, by our tests."], "structure": {"cell": {"a": 5.937, "c": 14.522}, "sites": [["K", "2b", 0, 0, 0.25], ["K", "4f", "1/3", "2/3", 0.5854], ["La", "2a", 0, 0, 0], ["Si", "4f", "1/3", "2/3", 0.1368], ["O", "2c", "1/3", "2/3", 0.25], ["O", "12k", 0.1837, 0.3674, 0.1009]], "relaxed_in": "r²SCAN", "starting_structure": "a guess, made by putting other elements into another crystal's structure, and relaxing or resizing it with learned potentials"}, "values": {"r²SCAN_gap_without_the_coupling_eV": 4.08, "r²SCAN_gap_with_the_coupling_eV": 4.08, "valence_top_at": "Γ", "conduction_bottom_at": "Γ", "valence_spin_splitting_meV": 0, "valence_spin_splitting_coefficient_α_eV_Å": 0, "conduction_spin_splitting_meV": 0, "conduction_spin_splitting_coefficient_α_eV_Å": 0}, "ground_state": {"method": "r²SCAN", "program": "dft", "energy_above_hull_meV_per_atom": 4, "magnetic_order": "none"}, "notes_on_the_results": {"notes": ["Without the coupling, neither edge is a threefold level that lies clear of the other bands, so no split-off energy is given."]}, "run_times": {"this_property": ["r²SCAN+SOC single point with band energies (26 atoms, 32 k-points, with a search for the band edges over many further k-points): 20 s on 16 vCPUs (AMD EPYC)."]}}